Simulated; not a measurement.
{"material": "amorphous ZrO₂ on monolayer MoTe₂", "family": "amorphous insulators on monolayer channels", "design": {"channel": "MoTe2", "host": "Zr", "guest": "Zr", "share": 0.4, "nitrogen": 0}, "what": "one periodic stack of amorphous ZrO₂ and monolayer MoTe₂, with two interfaces", "formula": "Mo12Zr45H8O94Te24", "method": "A stack is periodic, with one perfect trigonal prismatic sheet of 12 formula units between the two faces of a film of the insulator. The film was melted and quenched alone by the learned potential PET-MAD, with every mass set to 25 u, and four hydrogens on each face, which extra anions balance (two H₂O in an oxide). Restraints kept it within 21 Å, the anions apart, and each hydrogen on an anion near its face. That potential, with D3's dispersion, laid the sheet on the film and set the stack's height. Then r²SCAN+rVV10 relaxed its atoms for up to about eight steps at Γ, and r²SCAN at one other k-point lined up the sheet and the film's middle by the potentials at their atoms. The insulator's edges are medians over 6 cells of the glass alone, which PET-MAD quenched and r²SCAN relaxed. They are from PBE0 with 1/ε∞ of exact exchange, in one snapshot of PET-MAD's zero-point and 300 K vibrations. The sheet is cut from the 2H crystal, as r²SCAN+rVV10 relaxes that. Its edges are the free sheet's in HSE06, each moved as spin–orbit coupling moves r²SCAN's. The code is our DFT code, but for the crystal, the spin–orbit shifts and the glass's ε∞, which are VASP's.", "check_against_measurements": {"summary": "This method failed its check, against 20 barriers for holes by photoemission on MoS₂ and WS₂ of one or more layers. A change of insulator was 1.31 eV off (root mean square), where 0.5 was allowed and predicting no change gives 1.28. The values were 1.0 eV off, and the worst, one each of TiO₂ and ZnO, 2.5 eV. Three changes of channel on silica were 0.95 eV off, against 0.57. Six conduction edges by internal photoemission were from 0.4 eV too low to 1.4 eV too high. These figures are from before hydrogen was tethered to the anions in the melt. The channel's gap, which the barrier for electrons subtracts, is unchecked, as are the density, the permittivity and the bonds.", "properties": {}}, "caveats": ["The barriers rest on the dipoles of the film's faces, which the potential and the assumed amount of hydrogen set, and the standard errors leave that out. The potential feels no long-range field, and nothing keeps a film unpolarised. So a stack's barriers are for the film's middle, between faces whose own can differ by 2 eV. An insulator that is grown on a sheet may meet it quite differently, and its screening of the sheet's gap isn't included.", "A stack has a gap if r²SCAN gives it over 0.3 eV at its one k-point. The others are averaged in, and the mean is unsound if they are the majority.", "By our own rule, a cell is partly crystallised if its cations' strongest Bragg peak is over half a perfect crystal's. Glassy ones have 0.15 to 0.4 of it, and some lie between.", "The hybrid's gaps of these glasses can miss those of real films by about 2 eV either way. Silica's is 9.9 eV against a measured 8.9 (Afanas'ev and Stesmans, 2000).", "The quick quench leaves defects in some films, such as molecules of water, or silicon with under four anions."], "this_stack": {"electron_barrier_ev": 1.759, "hole_barrier_ev": 2.316, "r2scan_gap_at_one_k_point_ev": 1.523}, "mean_of_all_stacks": {"electron_barrier_ev": 1.382, "hole_barrier_ev": 2.693, "percent_with_a_gap": 100.0}, "partly_crystallised": false, "strongest_bragg_peak_of_the_cations": 0.282, "closest_pair_across_without_hydrogen": {"atoms": "Te–O", "angstrom": 2.82}, "hydrogens_on_no_anion": 0, "oxygens_with_two_or_more_hydrogens": 0, "quench_ps": 14.7, "structure_from_learned_potential": {"lattice_angstrom": [[12.271, 0.0, 0.0], [-6.135, 10.627, 0.0], [0.0, 0.0, 24.622]], "sites_fractional": [["Mo", 0.1757, 0.6355, 0.0819], ["Te", 0.841, 0.3, 0.0091], ["Te", 0.8418, 0.3009, 0.1549], ["Mo", 0.3409, 0.9672, 0.0818], ["Te", 0.0093, 0.6349, 0.0085], ["Te", 0.0088, 0.6348, 0.1546], ["Mo", 0.1751, 0.1344, 0.0815], ["Te", 0.8419, 0.8002, 0.0087], ["Te", 0.8423, 0.8014, 0.1547], ["Mo", 0.3406, 0.4658, 0.0813], ["Te", 0.0085, 0.1348, 0.0085], ["Te", 0.0085, 0.134, 0.1544], ["Mo", 0.5079, 0.8013, 0.0815], ["Te", 0.174, 0.4671, 0.0093], ["Te", 0.1748, 0.4677, 0.1546], ["Mo", 0.5072, 0.3005, 0.0812], ["Te", 0.175, 0.9676, 0.0084], ["Te", 0.1746, 0.968, 0.155], ["Mo", 0.6759, 0.6336, 0.0815], ["Te", 0.3412, 0.3, 0.0078], ["Te", 0.3408, 0.2997, 0.1546], ["Mo", 0.8425, 0.9674, 0.0812], ["Te", 0.5083, 0.6339, 0.0088], ["Te", 0.5071, 0.632, 0.1528], ["Mo", 0.6752, 0.1339, 0.0824], ["Te", 0.3418, 0.8017, 0.0085], ["Te", 0.3419, 0.8018, 0.155], ["Mo", 0.8428, 0.4677, 0.0814], ["Te", 0.5098, 0.1344, 0.0097], ["Te", 0.5069, 0.1336, 0.1539], ["Mo", 0.0087, 0.8011, 0.0818], ["Te", 0.6753, 0.4672, 0.0083], ["Te", 0.6747, 0.4643, 0.1537], ["Mo", 0.0077, 0.3005, 0.0819], ["Te", 0.6749, 0.9679, 0.0088], ["Te", 0.6763, 0.9662, 0.1539], ["Zr", 0.2569, 0.6932, 0.8137], ["O", 0.3508, 0.9987, 0.3381], ["O", 0.2776, 0.6825, 0.3541], ["O", 0.7866, 0.5081, 0.3604], ["O", 0.6311, 0.2788, 0.3695], ["Zr", 0.1177, 0.8503, 0.4732], ["Zr", 0.7829, 0.2343, 0.7629], ["O", 0.5228, 0.7528, 0.533], ["Zr", 0.111, 0.8124, 0.755], ["Zr", 0.6473, 0.8595, 0.6832], ["Zr", 0.6565, 0.9959, 0.4162], ["O", 0.6445, 0.5889, 0.432], ["O", 0.7456, 0.4285, 0.5802], ["Zr", 0.0757, 0.0876, 0.5394], ["O", 0.944, 0.7535, 0.4359], ["O", 0.472, 0.251, 0.6053], ["O", 0.465, 0.0711, 0.5399], ["Zr", 0.4079, 0.3457, 0.5576], ["O", 0.626, 0.9555, 0.6043], ["O", 0.2567, 0.4489, 0.318], ["Zr", 0.9348, 0.1284, 0.3543], ["O", 0.8217, 0.7459, 0.3559], ["O", 0.9716, 0.542, 0.7076], ["O", 0.6488, 0.5053, 0.682], ["O", 0.8524, 0.0497, 0.4277], ["Zr", 0.1758, 0.9963, 0.3512], ["O", 0.7075, 0.523, 0.7845], ["O", 0.9993, 0.387, 0.4914], ["O", 0.0594, 0.2099, 0.4847], ["O", 0.7441, 0.1093, 0.3472], ["O", 0.6017, 0.0517, 0.2572], ["O", 0.8892, 0.0654, 0.5488], ["O", 0.5788, 0.6822, 0.727], ["O", 0.7296, 0.8067, 0.4846], ["O", 0.0615, 0.1431, 0.6967], ["O", 0.4939, 0.8813, 0.7073], ["Zr", 0.3418, 0.3558, 0.3652], ["O", 0.2556, 0.5401, 0.5649], ["O", 0.0753, 0.6558, 0.8091], ["O", 0.6507, 0.7426, 0.6168], ["Zr", 0.5358, 0.1074, 0.3208], ["O", 0.8205, 0.9822, 0.6409], ["O", 0.853, 0.7172, 0.6593], ["Zr", 0.0334, 0.4491, 0.66], ["Zr", 0.635, 0.6575, 0.3426], ["O", 0.9202, 0.7187, 0.7671], ["Zr", 0.4139, 0.1404, 0.4631], ["O", 0.7234, 0.3448, 0.7398], ["O", 0.5383, 0.4481, 0.3403], ["O", 0.2945, 0.8307, 0.4807], ["Zr", 0.533, 0.6653, 0.4592], ["O", 0.3208, 0.5937, 0.7796], ["O", 0.3613, 0.8, 0.5757], ["Zr", 0.2045, 0.6629, 0.5371], ["O", 0.4963, 0.0365, 0.4354], ["Zr", 0.48, 0.9094, 0.5168], ["Zr", 0.6733, 0.956, 0.2918], ["O", 0.0144, 0.276, 0.6155], ["O", 0.6717, 0.002, 0.5012], ["Zr", 0.6273, 0.243, 0.5676], ["O", 0.1712, 0.9096, 0.5571], ["O", 0.2404, 0.024, 0.4319], ["O", 0.2029, 0.1308, 0.6187], ["O", 0.6492, 0.181, 0.6407], ["Zr", 0.6593, 0.4048, 0.2974], ["O", 0.5229, 0.929, 0.3476], ["O", 0.5683, 0.5268, 0.5655], ["Zr", 0.7484, 0.6725, 0.7311], ["Zr", 0.4169, 0.0759, 0.8119], ["Zr", 0.8823, 0.1932, 0.4932], ["O", 0.2154, 0.2955, 0.5577], ["O", 0.2333, 0.9637, 0.7941], ["O", 0.8118, 0.3633, 0.2935], ["Zr", 0.9038, 0.4959, 0.5259], ["Zr", 0.7251, 0.892, 0.5584], ["O", 0.5335, 0.2392, 0.2713], ["O", 0.6907, 0.5866, 0.2698], ["O", 0.4074, 0.6707, 0.6561], ["O", 0.0555, 0.6619, 0.5011], ["Zr", 0.3288, 0.7903, 0.6593], ["Zr", 0.172, 0.2856, 0.6446], ["O", 0.0552, 0.8358, 0.3123], ["O", 0.2217, 0.5756, 0.4612], ["O", 0.4882, 0.8199, 0.4419], ["Zr", 0.3163, 0.0655, 0.5973], ["O", 0.2488, 0.1869, 0.3336], ["O", 0.373, 0.4284, 0.6291], ["Zr", 0.8122, 0.1477, 0.6311], ["O", 0.0214, 0.9556, 0.4837], ["O", 0.4299, 0.2936, 0.4202], ["Zr", 0.9662, 0.6896, 0.3641], ["Zr", 0.8441, 0.3587, 0.383], ["O", 0.4596, 0.1681, 0.7311], ["O", 0.4018, 0.4975, 0.5032], ["Zr", 0.3472, 0.8431, 0.3928], ["Zr", 0.8637, 0.8717, 0.4214], ["O", 0.1553, 0.8056, 0.3959], ["O", 0.0179, 0.5003, 0.585], ["Zr", 0.5572, 0.3633, 0.7443], ["O", 0.5578, 0.3123, 0.5012], ["O", 0.7701, 0.2085, 0.4376], ["Zr", 0.0266, 0.7846, 0.6109], ["O", 0.3033, 0.1572, 0.523], ["O", 0.3751, 0.9774, 0.652], ["Zr", 0.5408, 0.0659, 0.6997], ["O", 0.8937, 0.3741, 0.8111], ["O", 0.2524, 0.6445, 0.8899], ["O", 0.8883, 0.6556, 0.5624], ["O", 0.8612, 0.0416, 0.2843], ["Zr", 0.168, 0.511, 0.3821], ["O", 0.6928, 0.8533, 0.3759], ["O", 0.4187, 0.405, 0.7421], ["O", 0.7901, 0.2324, 0.5575], ["Zr", 0.7235, 0.5755, 0.6083], ["O", 0.151, 0.7174, 0.6226], ["Zr", 0.8871, 0.5233, 0.7776], ["O", 0.2282, 0.3823, 0.4169], ["O", 0.8064, 0.8669, 0.7271], ["O", 0.4084, 0.0824, 0.8929], ["Zr", 0.3887, 0.5409, 0.7195], ["O", 0.7198, 0.0652, 0.7075], ["O", 0.0115, 0.0127, 0.3719], ["O", 0.9917, 0.315, 0.365], ["O", 0.796, 0.4338, 0.4567], ["O", 0.4978, 0.2751, 0.823], ["O", 0.2357, 0.7581, 0.731], ["O", 0.0866, 0.8871, 0.6846], ["O", 0.979, 0.9293, 0.5964], ["O", 0.1897, 0.4432, 0.687], ["O", 0.602, 0.7574, 0.2783], ["O", 0.5951, 0.1014, 0.7851], ["O", 0.0104, 0.5364, 0.3772], ["O", 0.8885, 0.2903, 0.6913], ["Zr", 0.9637, 0.9656, 0.6776], ["O", 0.4698, 0.6051, 0.384], ["O", 0.399, 0.8842, 0.8237], ["Zr", 0.6315, 0.4227, 0.4257], ["Zr", 0.1868, 0.4021, 0.497], ["Zr", 0.4489, 0.6066, 0.5868], ["H", 0.7643, 0.6529, 0.2523], ["H", 0.8142, 0.3013, 0.2702], ["H", 0.5745, 0.714, 0.2438], ["H", 0.306, 0.5189, 0.2943], ["H", 0.5123, 0.3136, 0.8581], ["H", 0.4831, 0.9004, 0.8166], ["H", 0.2112, 0.5721, 0.913], ["H", 0.3753, 0.0012, 0.9097]]}, "structure_after_r2scan": {"lattice_angstrom": [[12.271, 0.0, 0.0], [-6.135, 10.627, 0.0], [0.0, 0.0, 24.622]], "sites_fractional": [["Mo", 0.1976, 0.6172, 0.0836], ["Te", 0.8628, 0.2794, 0.01], ["Te", 0.8631, 0.2789, 0.158], ["Mo", 0.3659, 0.9462, 0.0828], ["Te", 0.0304, 0.6134, 0.01], ["Te", 0.031, 0.6134, 0.1577], ["Mo", 0.1969, 0.1164, 0.0831], ["Te", 0.8636, 0.7804, 0.0103], ["Te", 0.8647, 0.7804, 0.1578], ["Mo", 0.3641, 0.4443, 0.0828], ["Te", 0.0288, 0.1124, 0.0102], ["Te", 0.0317, 0.1137, 0.1579], ["Mo", 0.5254, 0.7771, 0.0836], ["Te", 0.1948, 0.4458, 0.0119], ["Te", 0.1964, 0.4463, 0.1554], ["Mo", 0.5251, 0.2777, 0.082], ["Te", 0.1955, 0.9456, 0.0115], ["Te", 0.1976, 0.9472, 0.1556], ["Mo", 0.6979, 0.6168, 0.0839], ["Te", 0.3615, 0.2793, 0.0082], ["Te", 0.3627, 0.2795, 0.1571], ["Mo", 0.8668, 0.9464, 0.0845], ["Te", 0.5301, 0.6133, 0.0102], ["Te", 0.5274, 0.611, 0.1555], ["Mo", 0.696, 0.1175, 0.0843], ["Te", 0.3637, 0.7803, 0.0092], ["Te", 0.3631, 0.7812, 0.1578], ["Mo", 0.8679, 0.446, 0.0839], ["Te", 0.5314, 0.1139, 0.0095], ["Te", 0.5263, 0.1153, 0.1557], ["Mo", 0.027, 0.7767, 0.084], ["Te", 0.6987, 0.4479, 0.0116], ["Te", 0.6961, 0.4439, 0.1543], ["Mo", 0.0259, 0.2759, 0.084], ["Te", 0.6967, 0.9473, 0.0126], ["Te", 0.6956, 0.9468, 0.155], ["Zr", 0.2493, 0.6961, 0.8135], ["O", 0.3475, 0.0034, 0.3359], ["O", 0.2796, 0.6912, 0.3557], ["O", 0.7872, 0.5185, 0.3574], ["O", 0.6339, 0.2893, 0.3674], ["Zr", 0.116, 0.8567, 0.472], ["Zr", 0.7738, 0.2364, 0.764], ["O", 0.5203, 0.7512, 0.5279], ["Zr", 0.1026, 0.8153, 0.7546], ["Zr", 0.6327, 0.8569, 0.6821], ["Zr", 0.6513, 0.0124, 0.4155], ["O", 0.6492, 0.5985, 0.4304], ["O", 0.7393, 0.4368, 0.5783], ["Zr", 0.0683, 0.0907, 0.5388], ["O", 0.9431, 0.7596, 0.4341], ["O", 0.4699, 0.254, 0.6042], ["O", 0.4624, 0.0752, 0.5375], ["Zr", 0.3913, 0.3467, 0.5601], ["O", 0.6074, 0.9484, 0.6013], ["O", 0.2508, 0.4565, 0.3174], ["Zr", 0.9362, 0.1362, 0.3545], ["O", 0.8236, 0.7579, 0.3534], ["O", 0.9615, 0.5454, 0.7076], ["O", 0.6432, 0.5111, 0.6808], ["O", 0.8437, 0.0502, 0.4247], ["Zr", 0.1773, 0.0124, 0.3498], ["O", 0.6985, 0.5258, 0.7834], ["O", 0.991, 0.3917, 0.4926], ["O", 0.0522, 0.2129, 0.4825], ["O", 0.7398, 0.1159, 0.3457], ["O", 0.6019, 0.0626, 0.2558], ["O", 0.8857, 0.073, 0.5498], ["O", 0.5703, 0.6843, 0.7267], ["O", 0.7402, 0.8138, 0.4893], ["O", 0.0467, 0.1419, 0.6943], ["O", 0.4853, 0.8847, 0.7077], ["Zr", 0.3441, 0.3727, 0.3665], ["O", 0.2441, 0.5405, 0.5661], ["O", 0.0673, 0.6594, 0.8082], ["O", 0.6448, 0.7416, 0.6151], ["Zr", 0.5338, 0.1146, 0.3219], ["O", 0.8051, 0.9814, 0.6399], ["O", 0.8473, 0.7266, 0.6593], ["Zr", 0.025, 0.4533, 0.6595], ["Zr", 0.6375, 0.6564, 0.3416], ["O", 0.9119, 0.7232, 0.7671], ["Zr", 0.4117, 0.1503, 0.462], ["O", 0.7131, 0.3449, 0.7392], ["O", 0.5413, 0.4522, 0.3399], ["O", 0.2938, 0.8427, 0.4808], ["Zr", 0.5518, 0.701, 0.4503], ["O", 0.3157, 0.5999, 0.7782], ["O", 0.3556, 0.7947, 0.5751], ["Zr", 0.197, 0.6638, 0.5356], ["O", 0.4979, 0.0557, 0.4265], ["Zr", 0.4767, 0.9129, 0.5197], ["Zr", 0.6683, 0.9649, 0.2882], ["O", 0.0041, 0.2848, 0.6174], ["O", 0.6686, 0.0058, 0.5003], ["Zr", 0.6226, 0.2505, 0.5667], ["O", 0.1656, 0.9178, 0.5566], ["O", 0.2392, 0.0313, 0.4297], ["O", 0.2091, 0.1429, 0.6203], ["O", 0.6426, 0.1822, 0.6398], ["Zr", 0.6608, 0.4099, 0.2939], ["O", 0.5241, 0.9333, 0.3455], ["O", 0.556, 0.5245, 0.5666], ["Zr", 0.7402, 0.6759, 0.7308], ["Zr", 0.4082, 0.0803, 0.8123], ["Zr", 0.8767, 0.1989, 0.4934], ["O", 0.1943, 0.2917, 0.5605], ["O", 0.2246, 0.9651, 0.7946], ["O", 0.8137, 0.3707, 0.2919], ["Zr", 0.8973, 0.5035, 0.5255], ["Zr", 0.7219, 0.8974, 0.5587], ["O", 0.532, 0.2431, 0.2708], ["O", 0.6859, 0.5895, 0.2672], ["O", 0.4075, 0.6774, 0.6548], ["O", 0.0502, 0.6703, 0.5015], ["Zr", 0.3225, 0.7927, 0.6591], ["Zr", 0.1615, 0.2885, 0.6453], ["O", 0.0584, 0.8492, 0.3118], ["O", 0.2147, 0.58, 0.4622], ["O", 0.4836, 0.835, 0.4417], ["Zr", 0.3134, 0.0712, 0.5968], ["O", 0.2484, 0.2008, 0.3337], ["O", 0.361, 0.4314, 0.6303], ["Zr", 0.8055, 0.1538, 0.6321], ["O", 0.0198, 0.9618, 0.4824], ["O", 0.4278, 0.3042, 0.4205], ["Zr", 0.9675, 0.7, 0.3615], ["Zr", 0.8438, 0.3688, 0.3816], ["O", 0.4504, 0.1696, 0.7308], ["O", 0.3798, 0.4795, 0.5088], ["Zr", 0.3434, 0.8536, 0.3918], ["Zr", 0.8634, 0.8762, 0.4221], ["O", 0.1532, 0.8091, 0.3956], ["O", 0.0117, 0.5101, 0.5851], ["Zr", 0.5493, 0.3668, 0.7427], ["O", 0.5628, 0.3137, 0.4971], ["O", 0.7665, 0.2143, 0.4368], ["Zr", 0.0224, 0.7918, 0.6101], ["O", 0.2984, 0.1643, 0.5224], ["O", 0.3707, 0.9799, 0.6506], ["Zr", 0.5342, 0.0702, 0.6995], ["O", 0.8839, 0.3779, 0.8115], ["O", 0.239, 0.6353, 0.8876], ["O", 0.8824, 0.6642, 0.5624], ["O", 0.8567, 0.0422, 0.2872], ["Zr", 0.1659, 0.5187, 0.3815], ["O", 0.6724, 0.828, 0.39], ["O", 0.4098, 0.4073, 0.7409], ["O", 0.7843, 0.2367, 0.5579], ["Zr", 0.716, 0.5862, 0.6071], ["O", 0.1468, 0.7271, 0.6226], ["Zr", 0.8781, 0.5262, 0.7778], ["O", 0.2222, 0.389, 0.4166], ["O", 0.7936, 0.8689, 0.7271], ["O", 0.3988, 0.0986, 0.8925], ["Zr", 0.3808, 0.5439, 0.718], ["O", 0.7101, 0.0671, 0.7071], ["O", 0.0104, 0.0197, 0.3729], ["O", 0.9874, 0.322, 0.3657], ["O", 0.7985, 0.4446, 0.4541], ["O", 0.492, 0.2812, 0.8212], ["O", 0.2283, 0.7621, 0.7306], ["O", 0.0784, 0.8919, 0.6844], ["O", 0.9739, 0.9375, 0.5964], ["O", 0.1805, 0.4476, 0.6871], ["O", 0.6013, 0.7645, 0.2819], ["O", 0.5864, 0.1042, 0.7854], ["O", 0.0103, 0.5456, 0.375], ["O", 0.8797, 0.2939, 0.693], ["Zr", 0.9489, 0.9632, 0.6774], ["O", 0.4633, 0.5938, 0.3844], ["O", 0.3892, 0.8881, 0.8255], ["Zr", 0.6311, 0.43, 0.4236], ["Zr", 0.1807, 0.4043, 0.4972], ["Zr", 0.4406, 0.6084, 0.5829], ["H", 0.7557, 0.6543, 0.2468], ["H", 0.8147, 0.3065, 0.2694], ["H", 0.5755, 0.7212, 0.2472], ["H", 0.2989, 0.5254, 0.2929], ["H", 0.5023, 0.3184, 0.8565], ["H", 0.4748, 0.905, 0.8221], ["H", 0.2216, 0.5643, 0.9099], ["H", 0.3469, 0.0204, 0.9113]]}, "definitions": "The barrier for holes is the channel's valence edge less the insulator's, and that for electrons is the insulator's conduction edge less the channel's. By our own rule, the glass's valence edge passes over one filled level for every 20 anions, which in oxides usually puts it 0.2 to 0.7 eV under the highest, and with nitrogen can put it further. Its conduction edge passes over up to as many empty levels that are spread over fewer than ten atoms.", "run_times": ["r²SCAN and HSE06 on the channel in our DFT code, 2 runs (3 to 12 atoms): 17 to 235 s each on 16 vCPUs (AMD EPYC, Intel Xeon).", "melt, quench and vibrations of the glass with PET-MAD, 6 runs (99 atoms): 888 to 1,535 s each on 4 vCPUs (AMD EPYC, Intel Xeon).", "r²SCAN relaxation of the glass in our DFT code, 6 runs (99 atoms): 70 to 394 s each on 16 vCPUs (AMD EPYC, Intel Xeon).", "levels of the glass in our DFT code, once with HSE06 and twice with dielectric-dependent PBE0, 6 runs (99 atoms): 195 to 486 s each on 16 vCPUs (AMD EPYC, Intel Xeon).", "melt and quench of the film with PET-MAD, 16 runs (147 atoms): 2,416 to 3,222 s each on 4 vCPUs (AMD EPYC).", "relaxation of the sheet on the film with PET-MAD and D3, 16 runs (183 atoms): 358 to 767 s each on 4 vCPUs (AMD EPYC).", "r²SCAN+rVV10 relaxation of the stack in our DFT code, 16 runs (183 atoms): 97 to 179 s each on 16 vCPUs (AMD EPYC)."]}